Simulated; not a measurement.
{"formula": "Na3Ni2PtO6", "space_group": "C2/m", "property": "orbital make-up of the electronic states", "method": {"name": "r²SCAN+U (U = 2.4 eV on Ni), with Löwdin's projections of the states", "program": "our DFT code", "known_error": "In our tests on eleven compounds of Cr to Ni, VASP's U, which acts on other orbitals than our DFT code's, gave the d states 1 to 9 points more of the valence edge, in one made the lowest empty state another band's, and moved the d states' centre up by up to 0.4 eV and the anion's p down by up to 0.6 in the five where those were compared, while another choice of orbitals often changes a share by 10 to 60% of itself."}, "notes": ["Our DFT code projects the states on free atoms' orbitals, made orthogonal by Löwdin's method, and our own script averages over energy, so counts and shares are approximate.", "A shell's centre is the mean energy of the middle 80% of its filled states, over all its element's atoms, and its marks are the means around their 10% and 90% points. Its count includes its share of the bonds, so a formally empty shell has one too.", "What a shell has below the lowest energy that is counted, as in the 2s bands of N, O and F, is left out, so its count can be short.", "Energies are from the Fermi level, and states are counted down to −12 eV. A shell may have gaps between its marks, so its centre is a mean and needn't be a level. Weight in a distant band can pull a mark far out, and the centre too.", "The U lowers the filled states of the shell that it acts on and raises the empty ones, so these figures depend on its size.", "Densities of states are of both spins, and are converged to about 5%, except beside narrow peaks and in dips. Those at the Fermi level are averaged over about 0.1 eV, so beside a steep edge they take in its tail.", "The rest of the states lies in shells that aren't named, such as most elements' outer s, or in no orbital, as between the atoms. Most metals' empty p shells aren't projected on, so their neighbours' counts and shares take in part of that weight.", "These states are calculated without spin–orbit coupling, which would split Pt 5d.", "The remaining notes are on the crystal's structure and ground state.", "r²SCAN+U can choose the wrong magnetic order, or give one to a crystal that really has none."], "caution": "The crystal's structure or ground state is in some doubt; see the notes after the results.", "values": {"filled_shells": {"Ni 3d": {"electrons_per_atom": 8.2, "centre_eV": -2.91, "lower_mark_eV": -5.4, "upper_mark_eV": -1.2}, "Pt 5d": {"electrons_per_atom": 7.5, "centre_eV": -4.12, "lower_mark_eV": -6.4, "upper_mark_eV": -0.7}, "O 2p": {"electrons_per_atom": 5.1, "centre_eV": -3.23, "lower_mark_eV": -6.0, "upper_mark_eV": -0.8}}, "states_at_the_fermi_level_per_eV_per_atom": 0.55, "mean_states_per_eV_per_atom_in_ranges_from_the_fermi_level": {"−1.5 to 0 eV": 0.62, "−0.3 to 0 eV": 0.43, "0 to 0.3 eV": 0.27, "0 to 1.5 eV": 0.055}, "shares_at_the_fermi_level_percent": {"O 2p": 62, "Pt 5d": 20, "Ni 3d": 14, "the rest": 3}, "states_at_the_fermi_level_per_eV_per_atom_of_its_element": {"Ni 3d": 0.47, "Pt 5d": 1.35, "O 2p": 0.69}}, "structure": {"cell": {"a": 5.29, "b": 9.158, "c": 5.495, "beta": 108.81}, "sites": [["Na", "2a", 0, 0, 0], ["Na", "4g", 0, 0.3295, 0], ["Ni", "4h", 0, 0.1667, 0.5], ["Pt", "2d", 0, 0.5, 0.5], ["O", "4i", 0.2424, 0, 0.7016], ["O", "8j", 0.2299, 0.3371, 0.7022]], "relaxed_in": "r²SCAN+U (U = 2.4 eV on Ni)", "starting_structure": "a calculated one from the Alexandria database"}, "ground_state": {"method": "r²SCAN+U", "program": "our DFT code", "energy_above_hull_meV_per_atom": 0, "magnetic_order": "ferromagnetic"}, "notes_on_the_results": {"notes": ["Within 1.5 eV of the Fermi level the density of states, per eV and atom and averaged over about 0.1 eV, is highest (0.89) at −1.40 eV. Within 1.5 eV of the Fermi level it is lowest (0.000) at +1.45 eV.", "The remaining notes are on the crystal's structure and ground state.", "The electrons with a U may settle in several states, and this is the lowest that a search found in this cell.", "The ground state's Fermi level lies about 0.2 eV below a gap of about 2.4 eV, with 1 hole between them for every 12 atoms.", "The crystal comes out as a metal with its U, which suits insulators: a U favours moments, and an order of charges or orbitals that would open a gap can be missed."]}, "run_times": {"this_property": ["Our DFT code, r²SCAN+U single point with density of states (12 atoms, 448 k-points, 2,925-point k-mesh for the density of states, spin-polarised): 2.1 min on 16 vCPUs (Intel Xeon)."]}}